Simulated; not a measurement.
{"formula": "NaCoZrSe3", "space_group": "P2_1/m", "property": "magnetic ground state among collinear orders", "method": {"name": "r²SCAN", "program": "dft", "known_error": "On insulators without a U in our tests, it told rightly whether a magnet has a net moment or is an antiferromagnet in 124 of 135, missed measured ordered moments by 0.4 μB on average, and gave an order to 9 of 22 that really have none. Its competing phases and elements may have used any of our builds. Put on one zero, their energies agreed within 0.13 meV per atom in nine of ten, but about one magnetic run in fifty ended in another state."}, "notes": ["The moments are spins alone, and a site's is that within a sphere whose radius is about 0.4 of its atom's shortest bond.", "r²SCAN's large moments can open a gap in a chalcogenide or pnictide of Fe, Co or Ni that is really a metal, as FeSe is, though a real gap may also be over twice as wide.", "r²SCAN puts the magnetic metals Cr, Fe and Co too low in energy beside many of their compounds, so this crystal's energy above the hull may be too high."], "caution": "Some of these results are doubtful; see the notes after them.", "structure": {"cell": {"a": 7.98, "b": 3.797, "c": 9.428, "beta": 108.05}, "sites": [["Na", "2e", 0.2323, 0.25, 0.2624], ["Co", "2e", 0.0805, 0.25, 0.5993], ["Zr", "2e", 0.6929, 0.25, 0.1731], ["Se", "2e", 0.0822, 0.25, 0.8546], ["Se", "2e", 0.5625, 0.25, 0.8586], ["Se", "2e", 0.7583, 0.25, 0.4657]], "relaxed_in": "r²SCAN", "starting_structure": "a calculated one from the Alexandria database"}, "values": {"magnetic_order": "antiferromagnetic", "kind_of_order_is_decided_in_this_method": true, "net_moment_μB_per_formula_unit": 0.0, "site_moments_μB": {"Co": [1.8, -1.8], "Zr": [0.06, -0.06]}, "list_of_orders": [{"order": "spins opposed in half of the Co–Co pairs at 2.54 Å, half at 7.72 Å and half at 8.39 Å", "energy_meV_per_magnetic_atom": -14.0}, {"order": "the ground state's order (spins opposed in all of the Co–Co pairs at 2.54 Å, all at 7.72 Å and all at 8.39 Å)", "energy_meV_per_magnetic_atom": -9.1}, {"order": "spins opposed in all of the Co–Co pairs at 2.54 Å, none at 7.72 Å and none at 8.39 Å", "energy_meV_per_magnetic_atom": -9.0}, {"order": "spins opposed in all of the Co–Co pairs at 2.54 Å, all at 7.72 Å and none at 8.39 Å", "energy_meV_per_magnetic_atom": -8.8}, {"order": "parallel spins", "energy_meV_per_magnetic_atom": 0}]}, "ground_state": {"method": "r²SCAN", "program": "dft", "energy_above_hull_meV_per_atom": 16}, "notes_on_the_results": {"notes": ["By their coarse meshes of k-points, the list's energies can be several meV off.", "Spins are opposed in all of the Co–Co pairs at 2.70 Å and in none at 3.80 Å. The spins form alternating (010) layers, 1.9 Å apart.", "This is the lowest state found from ten collinear starts. The list's distances and energies, per Co, are from rougher runs with fewer k-points, on the structure relaxed from parallel spins. With the two compared states relaxed and with the full k-points, this state lies 49 meV per Co below parallel spins. The order that is lowest in the list ends 3.4 meV per Co above this one. The list leaves out further states, from −8.8 up.", "This order ends lower than in the list, after a relaxation that strains the crystal by up to 1.5% and shifts atoms by up to 0.11 Å."]}}